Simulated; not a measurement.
{"formula": "K3PmTm2O6", "space_group": "C2/m", "property": "band gap", "method": {"name": "HSE06, without phonons or spin–orbit coupling", "program": "our DFT code", "known_error": "In our tests on crystals other than halides to which it gave 4 to 6 eV, HSE06 missed 14 measured band gaps by 0.4 eV on average, nearly always too narrow, and 28 edges of absorption by as much, either way."}, "notes": ["Real 4f levels can lie within the gap, and absorb light below it.", "Coordinates of k are in the reciprocal axes of the conventional cell.", "The remaining notes are on the crystal's structure and ground state.", "Pm and Tm are calculated as trivalent, with their 4f electrons held in the core, so those moments and levels are left out. Their PAW files are pslibrary's, regenerated with an added f projector that was set by agreement with VASP.", "Tm's empty 4f level may really lie below the conduction band, and narrow the gap."], "values": {"band_gap_eV": 5.46, "gap_type": "indirect", "valence_top_at": "Γ", "conduction_bottom_at": "zone-boundary point k = (0, 1, 0)", "least_direct_gap_eV": 5.57, "least_direct_gap_at": "Γ"}, "structure": {"cell": {"a": 5.983, "b": 10.363, "c": 6.509, "beta": 107.84}, "sites": [["K", "2a", 0, 0, 0], ["K", "4g", 0, 0.3319, 0], ["Pm", "2d", 0, 0.5, 0.5], ["Tm", "4h", 0, 0.1666, 0.5], ["O", "4i", 0.2152, 0, 0.6863], ["O", "8j", 0.2354, 0.3266, 0.6859]], "relaxed_in": "r²SCAN", "starting_structure": "a calculated one from the Alexandria database"}, "ground_state": {"method": "r²SCAN", "program": "our DFT code", "energy_above_hull_meV_per_atom": 9, "band_gap_eV": 4.42, "magnetic_order_without_4f_moments": "none"}, "run_times": {"this_property": ["Our DFT code, HSE06 single point with band energies (12 atoms, 30 k-points, bands at 6 k-points): 46 s on 16 vCPUs (Intel Xeon)."]}}